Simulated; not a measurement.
{"formula": "Bi2S3", "space_group": "Pnma", "property": "how the gap and the moments change with volume and pressure", "method": {"name": "a calculation under pressure, starting from the crystal as relaxed in AM05", "program": "VASP 6.6.1", "run_in": "AM05", "as_run": ["VASP calculated the response to pressure, in AM05."], "in_general": "The crystal is held at 2% less and more volume, or 1% if its gap is narrow, with its shape and atoms relaxed, in the ground state's own method and magnetic order. The gap is that method's own, and not a hybrid's. No slope counts where the two sides differ widely, as when another band edge or spin state takes over. Our DFT code or VASP gives each cell's forces, stress, moments and levels. Our DFT code relaxes the atoms, and our own scripts do so for VASP, whose stress they correct for its cutoff. They also choose the cells and take differences."}, "notes": ["These calculations were built for searches that have targets. A number that is said to meet or count for no target, or not to be judged, is one that we don't rely on."], "values": {"gap's_slope_with_the_logarithm_of_the_volume_in_eV": 0.97, "gap's_slope_with_pressure_in_meV_per_GPa": null, "least_direct_gap's_slope_with_the_logarithm_of_the_volume_in_eV": 0.4, "growth_of_the_moments_for_1%_more_volume_in_%": null, "bulk_modulus_under_hydrostatic_pressure_in_GPa": null}, "structure": {"cell": {"a": 11.449, "b": 3.968, "c": 11.017}, "sites": [["Bi", "4c", 0.016, 0.25, 0.1747], ["Bi", "4c", 0.3403, 0.25, 0.969], ["S", "4c", 0.0476, 0.25, 0.6296], ["S", "4c", 0.2137, 0.25, 0.3082], ["S", "4c", 0.3769, 0.25, 0.555]], "relaxed_in": "AM05", "starting_structure": "a measured one from the Crystallography Open Database"}, "notes_on_the_results": {"notes": ["VASP calculated the response to pressure, in AM05.", "Under pressure: with 2% less and more volume (steps of 0.02 in ln V), and the shape and atoms relaxed, the pressure changes by +0.51 and −0.40 GPa, which is a bulk modulus of 22.8 GPa. Each 1% of volume changes a by 0.72%, b by 0.08% and c by 0.20%. Since layers, chains and molecules are too easily squeezed without dispersion forces, that modulus can't be trusted, and nor can a slope per GPa, so neither counts for a target.", "The AM05 gap changes by −22 meV when squeezed and by +17 meV when stretched, so dE/d ln V is 0.97 eV and dE/dP is −42.6 meV per GPa.", "The least direct gap changes by −11 meV when squeezed and by +5 meV when stretched, so its dE/d ln V is 0.40 eV and its dE/dP is −17.8 meV per GPa."]}, "run_times": {"this_calculation": ["The learned potential PET-OMat, finite-difference Hessian to precondition DFT's relaxation, 8 runs (20 atoms): 9 to 11 s each on 4 vCPUs (Intel Xeon), summing to 78 s.", "VASP, AM05 relaxation in a fixed cell, 8 runs (20 atoms, 90 k-points): from 2.8 min (2 steps) to 7.6 min (4 steps) on 32 vCPUs, summing to 36 min.", "VASP, AM05 single point with band energies, 3 runs (20 atoms, 20 k-points): from 2.1 min to 2.7 min (both of those: bands at 29 k-points) on 32 vCPUs, summing to 7.4 min.", "Together these used 23 vCPU-hours."]}}